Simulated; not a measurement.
{"formula": "Cu2MoS4", "space_group": "P-42m", "property": "one free layer's structure and bands, and the energy to peel it off the crystal", "method": {"name": "r²SCAN+rVV10, with HSE06 for the gap that is marked so", "program": "dft", "known_error": "In our tests its exfoliation energies lay within the wide scatter of measurements for three crystals and 35% under the one measurement for a fourth, the gaps of 11 monolayers were on average a fifth narrower than tunnelling spectra give on a substrate (which itself narrows them), and the ionisation energies of three dichalcogenides were within 0.15 eV of the usual values on a substrate, so that with the narrow gaps their affinities came out 0.4 to 0.6 eV too large, while wide-gap BN's ionisation energy was 1.5 eV too small. Those tests were all without HSE06."}, "notes": ["The layer's values leave out spin–orbit coupling.", "The shortest contact between the crystal's layers is S–S.", "The layer was relaxed with about 14 Å of vacuum between its images, keeping its symmetry, and wasn't tested for distortions or unstable vibrations. Its cell is converged to about 0.3% by its stress, with any steps made between relaxations in fixed cells.", "The space group and the ground state are the bulk crystal's, as are the sizes of the errors in the later notes, though their warnings about the method hold for the layer too.", "The remaining notes are on the crystal's structure and ground state.", "r²SCAN+rVV10 puts Cu's and Ag's filled d levels too high, so such a compound's gap is typically 0.6 to 1.1 eV too narrow, and can close."], "caution": "Some of these results are doubtful; see the notes after them.", "values": {"exfoliation_energy_meV_per_Å2": 18.0, "exfoliation_energy_meV_per_atom": 74, "exfoliation_energy_from_a_better_stacking_meV_per_Å2": 19.6, "layer_band_gap_eV": 1.37, "layer_gap_is_direct": false, "layer_least_direct_gap_eV": 1.78, "layer_valence_top_at": "M", "layer_conduction_bottom_at": "Γ", "layer_band_gap_hse06_eV": 2.09, "layer_ionisation_energy_eV": 5.91, "layer_electron_affinity_eV": 4.54, "layer_magnetic_order": "none", "layer_thickness_between_outermost_nuclei_Å": 2.58, "layer_strain_when_freed_percent": 0.0, "layer_spacing_in_the_crystal_Å": 5.17, "shortest_contact_between_layers_Å": 3.65}, "structure": {"free_layer": {"layer_group_in_its_standard_setting": "p-42m", "cell": {"a": 5.36, "b": 5.36, "gamma": 90.0}, "columns": ["element", "x", "y", "height_Å"], "atoms": [["Cu", 0.0, 0.5, 0.0], ["Cu", 0.5, 0.0, 0.0], ["Mo", 0.0, 0.0, 0.0], ["S", 0.2401, 0.7599, -1.29], ["S", 0.7599, 0.2401, -1.29], ["S", 0.2401, 0.2401, 1.29], ["S", 0.7599, 0.7599, 1.29]], "relaxed_in": "r²SCAN+rVV10"}, "bulk_crystal": {"cell": {"a": 5.36, "c": 5.166}, "sites": [["Cu", "2e", 0.5, 0, 0], ["Mo", "1a", 0, 0, 0], ["S", "4n", 0.2404, 0.2404, 0.2494]], "relaxed_in": "r²SCAN+rVV10", "starting_structure": "a calculated one from the Alexandria database"}}, "ground_state": {"method": "r²SCAN+rVV10", "program": "dft", "energy_above_hull_meV_per_atom": 75, "magnetic_order": "none"}, "notes_on_the_results": {"notes": ["By an estimate from runs of rigid layers, the crystal would gain 1.6 meV/Å² by sliding its layers to another stacking.", "Where the edges lie is less sure than the gap, since other valleys may come close.", "In HSE06, by the DFT code, at the same positions and without spin–orbit coupling, the layer's gap is 2.09 eV, indirect by 0.45 eV. The crystal's gap in HSE06 is 1.83 eV.", "The remaining notes are on the crystal's structure and ground state.", "Another structure of this formula, one built by analogy with a form of Cu₂WS₄, in space group I-42m, lies 7 meV per atom below the crystal."]}, "run_times": {"this_property": ["r²SCAN+rVV10 single point, 7 runs (7 atoms): from 9 s (25 k-points, cell with vacuum) to 17 s (150 k-points) on 4 vCPUs (AMD EPYC), summing to 95 s.", "r²SCAN+rVV10 relaxation in a fixed cell, 2 runs (7 atoms, 25 k-points, cell with vacuum): 14 s (4 steps) and 17 s (3 steps) on 4 vCPUs (AMD EPYC).", "r²SCAN+rVV10 single point with band energies, 2 runs (7 atoms, 25 k-points, cell with vacuum): 15 s (bands at 6 k-points) and 38 s (bands at 25 k-points) on 4 vCPUs (AMD EPYC).", "HSE06 single point with band energies, 2 runs (7 atoms): 26 s (108 k-points, bands at 7 k-points) and 40 s (36 k-points, bands at 2 k-points) on 16 vCPUs (AMD EPYC).", "Together these used 30 vCPU-minutes."]}}